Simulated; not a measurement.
{"formula": "Cu6InO8", "space_group": "Fm-3m", "property": "optical response and colour of a metal", "method": {"name": "r²SCAN", "program": "dft", "known_error": "In our tests on 21 metals, its reflectance near 633 nm missed the measured one by 4 percentage points in the median, but by 19 to 28 in copper, TiN and AuAl₂, and in an earlier test by 38 in VN."}, "notes": ["The spectrum is that of independent particles, without local fields or spin–orbit coupling. The free electrons' damping isn't calculated, but taken as 0.1 eV. The transitions between bands are smeared by 0.1 eV, and their lifetimes, which would smooth peaks and dips, are left out.", "A reflectance is a flat surface's at normal incidence, and the colour is that of its mirror reflection in daylight. They and ε are means over polarisations. The film is free-standing and has that mean ε, and the sunlight is AM1.5G. The sphere is far smaller than the wavelength, and a value for a range is a mean over photon energy. The dip is the lowest clear local minimum from 390 to 750 nm, and its place is only rough.", "The remaining notes are on the crystal's structure and ground state.", "Without a U, r²SCAN can turn an insulating oxide or halide with moments into a metal.", "r²SCAN can give a metal moments that are too large, or that the real one lacks, and can choose the wrong order."], "caution": "Some of these results are doubtful; see the notes after them.", "structure": {"cell": {"a": 9.143}, "sites": [["Cu", "24d", 0, 0.25, 0.25], ["In", "4a", 0, 0, 0], ["O", "32f", 0.1425, 0.1425, 0.1425]], "relaxed_in": "r²SCAN", "starting_structure": "a calculated one from the Materials Project"}, "values": {"unscreened_plasma_energy_of_free_electrons_eV": null, "lowest_plasmon_eV": null, "interband_onset_eV": null, "reflectance_percent": {"450 nm": 26, "550 nm": 21, "633 nm": 16, "650 nm": 19}, "permittivity_at_633_nm": {"ε1": 3.0, "ε2": 2.7}, "dip_in_reflectance": {"wavelength_nm": 620, "reflectance_percent": 15}, "interband_ε2": {"0.5 eV": 8.8, "0.75 eV": 6.3, "1 eV": 8.7, "1.25 eV": 7.6, "1.5 eV": 5.8, "2 eV": 2.5, "3 eV": 5.4, "5 eV": 3.0}, "colour_CIELAB": {"L*": 53, "a*": -5, "b*": -9, "C*": 10}, "sunlight_absorbed_by_an_opaque_piece_percent": 74, "daylight_through_a_10_nm_film_percent": 66, "width_of_hyperbolic_range_eV": null, "absorption_of_a_small_sphere_in_water_um2_per_um3": {"400 to 700 nm": 16, "700 to 1350 nm": 10}, "mean_interband_ε2_from_800_to_2500_nm": 7.2}, "ground_state": {"method": "r²SCAN", "program": "dft", "energy_above_hull_meV_per_atom": 15, "magnetic_order": "ferrimagnetic"}, "notes_on_the_results": {"notes": ["In this method it is a semimetal, whose few free carriers depend on how the Fermi level is smeared. Their plasma energy comes out about 1.1 eV (1.1 at 35° from a, 1.1 at 45° from b and 1.0 at 55° from a), which is too rough to count as a value, and the plasmon gets none either.", "Up to 8 eV, the mean ε₂ of the transitions between bands has local peaks of 9.0 at 1.0 eV, 6.1 at 2.6 eV, 5.3 at 5.8 eV and 3.1 at 7.3 eV. It is already over 1 at 0.3 eV, the lowest energy that is looked at, so no onset is given.", "Between 0.5 and 5 eV, a small sphere of it in water absorbs with its most prominent peak at 3.60 eV, where its cross-section for each volume is 41 μm² per μm³ and ε is 0.82 + 3.4i for the polarisation that absorbs most. The sphere's plasmon needs ε₁ near −3.5 and a small ε₂.", "From 0.3 eV, the lowest energy that is looked at, to 0.58 eV, ε₁ is negative for one polarisation and positive for another. But to count as hyperbolic it has to be larger in size than ε₂ in both, and no such range is 0.05 eV wide. Within that stretch it comes nearest at 0.49 eV, where ε is −4.9 + 12i at 35° from a and 3.6 + 7.8i at 55° from a.", "r²SCAN puts the filled d bands of Cu too high, so any transitions from them begin too low, in a true metal by some tenths of an eV. These are the figures of the magnetic order that is given, and can change much with that order. The plasma energy and colour can be far off if the moments are false. Its magnetic order, with its orbitals, has less symmetry than the structure, and so adds to any difference between polarisations. Domains, or warmth, would average that part out.", "The order of its spins splits polarisations that the structure makes alike, so its contrast between polarisations and any hyperbolic range may owe something to that order, and aren't given as values.", "The remaining notes are on the crystal's structure and ground state.", "In its magnetic order, a distortion strains the crystal by up to 0.2% and shifts atoms by up to 0.03 Å, which is averaged out in the structure that is given."]}, "run_times": {"this_property": ["r²SCAN single point with independent-particle optics (15 atoms, 8×8×8 k-mesh, 61 empty bands, spin-polarised): 39 min on 16 vCPUs (AMD EPYC)."]}}